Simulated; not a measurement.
{"formula": "VBr3", "space_group": "P-1", "property": "electronic permittivity and Born charges", "method": {"name": "HSE06 perturbation theory, with the ions held, on the structure from r²SCAN+U+rVV10 (U = 1 eV on V), in its magnetic order", "program": "dft", "known_error": "In our tests of HSE06 on 15 magnetic insulators, beside four in which it gave no value or didn't finish, the electronic permittivity was typically 6% from the measured one, and no crystal's mean error was much over 10%, except in two compounds of Eu, whose values were 20 and 51% too high, but no tested crystal was made of layers or chains."}, "notes": ["The indices and the reflectance, at normal incidence, hold well below the gap and above the vibrations, and the polarisability is by Clausius and Mossotti's relation. A single permittivity is a mean over directions, and the single index and the reflectance follow from the mean electronic permittivity. The principal indices are listed lowest first, and the birefringence is their spread.", "Tensors have x along a and y in the plane of a and b, and a Born tensor is that of the atom at its site's listed position, with a row for each direction of the field. An element's sites are numbered in the structure's order.", "The structure's stability wasn't tested in HSE06.", "The remaining notes are on the crystal's structure and ground state.", "In our tests on five chlorides and bromides, the gap in r²SCAN with a U was up to 1.5 eV too narrow.", "r²SCAN+U+rVV10 can choose the wrong magnetic order, or give one to a crystal that really has none.", "With a U, an order of the d orbitals can distort a crystal far more than it really does."], "caution": "Some of these results are doubtful; see the notes after them.", "structure": {"cell": {"a": 6.395, "b": 6.395, "c": 7.148, "alpha": 90.1, "beta": 116.46, "gamma": 118.97}, "sites": [["V", "2i", 0.1714, 0.3291, 0.0008], ["Br", "2i", 0.0097, 0.4313, 0.2367], ["Br", "2i", 0.3057, 0.08, 0.2385], ["Br", "2i", 0.3384, 0.2735, 0.7612]], "relaxed_in": "r²SCAN+U+rVV10 (U = 1 eV on V)", "starting_structure": "a calculated one from the Materials Cloud three-dimensional crystals database, as copied in the data set Massive Atomic Diversity"}, "values": {"electronic_permittivity": 4.32, "refractive_index": 2.08, "principal_refractive_indices": [1.902, 2.155, 2.165], "birefringence": 0.263, "reflectance_below_the_gap": 0.123, "electronic_polarisability_Å3_per_formula_unit": 13.8, "electronic_permittivity_tensor": [[4.67, -0.04, -0.11], [-0.04, 4.62, -0.18], [-0.11, -0.18, 3.66]], "born_charges_e": [{"site": "V", "mean": 3.01, "tensor": [[3.65, 0.01, -0.18], [0.01, 3.64, -0.3], [-0.19, -0.3, 1.75]]}, {"site": "Br1", "mean": -1.04, "tensor": [[-1.56, 0.5, 0.24], [0.51, -0.98, 0.38], [0.19, 0.3, -0.56]]}, {"site": "Br2", "mean": -0.99, "tensor": [[-0.59, -0.01, -0.36], [0.02, -1.78, 0.16], [-0.31, 0.2, -0.59]]}, {"site": "Br3", "mean": -0.99, "tensor": [[-1.5, -0.5, 0.3], [-0.54, -0.88, -0.24], [0.3, -0.19, -0.6]]}]}, "ground_state": {"method": "r²SCAN+U+rVV10", "program": "dft", "energy_above_hull_meV_per_atom": 0, "magnetic_order": "ferromagnetic", "kind_of_order_is_decided_in_this_method": false}, "notes_on_the_results": {"notes": ["Light that passes straight through the layers has indices of 2.142 and 2.165, which differ by 0.023.", "Where the gap without exact exchange is narrow or closed, as it is here, HSE06's electronic permittivity can be far off.", "The remaining notes are on the crystal's structure and ground state.", "The crystal's relaxation began in space group R-3 with 8 atoms in the primitive cell, and didn't keep that symmetry.", "Only estimates put some other structures of this formula higher, so one may still be lower. They rest partly on a stored DFT result in the DFT code's r²SCAN+U, shifted by a fit to the scale of the DFT code's r²SCAN+U+rVV10, and partly on structures that a learned potential relaxed, and DFT didn't.", "The magnetic order is undecided, since the lowest states are too close to rank with confidence.", "The gap depends on the order: in r²SCAN+U+rVV10 and on the same k-points, another state, with opposed spins and no net moment, has a gap that is 0.31 eV wider."]}, "run_times": {"this_property": ["HSE06 single point (8 atoms, 48 k-points, spin-polarised): 8.9 min on 16 vCPUs (AMD EPYC).", "HSE06 DFPT permittivity and Born charges with their ground state (8 atoms, 48 k-points, 4×4×4 k-mesh for the field's response in a reduced basis, 6×6×6 k-mesh for the sum of the electric susceptibility, 2×2×2 k-mesh for the exact exchange in that response, spin-polarised): 93 min on 32 vCPUs (AMD EPYC).", "Together these used 52 vCPU-hours."]}}